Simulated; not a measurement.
{"material": "amorphous SiO₂/largely crystalline HfO₂ with an oxide layer of 75% Nd and 25% In", "family": "dipole layers between amorphous silica and largely crystalline hafnia", "design": {"dopant": "In", "codopant": "Nd", "share": 75}, "added_cations_1e14_per_cm2": {"In": 1.81, "Nd": 5.44}, "method": "Learned potentials made this structure. NEP89 quenched the two films, and PET-MAD relaxed them, and then, with every mass set to 25 u, melted the middle of the stack at 5000 K, held it at 3200 K for 4.5 ps, cooled it to 1400 K in 9 ps and then to 100 K, and relaxed it. r²SCAN in our DFT code at 500 eV (PAW, Γ point, dipole correction) then relaxed it for up to 12 steps, towards 0.12 eV/Å. Atoms tagged 0 stayed where the potentials put them, and those tagged 2 moved as one body. The undoped stacks' and crystalline oxides' values were calculated beforehand in our DFT code, with the same PAW files. A threshold shift is the vacuum step of a blank, which is the same stack with a layer of HfO₂, less this stack's. The learned potential is poor for open 4f shells, so it melted La in place of Nd, and only the DFT relaxation tells the two apart. There Nd is trivalent, with its 4f electrons held in the core, so their levels are left out of the gap.", "check_against_measurements": "This method missed its check: for six elements, differences between mean shifts were 0.32 V off, where 0.25 was allowed and predicting no change gives 0.44. That supports a large change's direction, and not its size. The other quantities are unchecked. No measured shift was compared for In. No measured shift was compared for Nd.", "limits": "There is no silicon channel, gate metal or fixed charge, and the layer was put at the interface by hand. The potentials have no explicit long-range electrostatics. PET-MAD's energies favour large dipoles more than r²SCAN's do, so it probably exaggerates differences between layers. The slab's free faces can set its gap. The melt's height is fixed by an assumed volume for each oxide, which the added thickness mostly repeats.", "note": "This is one small glass. Its step scatters from glass to glass by 0.6 to 1.2 V, depending on the layer, so only the mean of many is a prediction. A state's shares are as our DFT code divides it among the atoms, and another division would give other shares.", "caution": "Some of these results are doubtful; see the notes after them.", "zero_of_the_shifts": "The blank only adds HfO₂ to HfO₂, which should shift nothing, yet its vacuum step lies 0.26 ± 0.05 V from that of the stack with no layer, for an unknown cause. So the zero of these shifts is unsure by about that much, and those from the blank were mostly more negative than the measured ones.", "threshold_shift_of_all_cells_V": {"mean": -0.506, "standard_error": 0.07, "cells": 128, "mean_from_the_stack_with_no_layer": -0.242}, "r2SCAN": {"vacuum_step_hafnia_less_silica_eV": -0.604, "slab_gap_eV": 3.166, "highest_filled_state_shares": {"O": 0.95, "Si": 0.0, "Hf": 0.05, "In": 0.0, "Nd": 0.0}, "lowest_empty_state_shares": {"O": 0.54, "Si": 0.05, "Hf": 0.0, "In": 0.38, "Nd": 0.04}, "threshold_shift_V": -0.988, "largest_force_left_eV_per_angstrom": 0.098, "dopants": {"In": {"effective_coordination_number": 3.71, "oxygen_bond_angstrom": 2.079, "share_of_its_oxygens_on_Si": 0.75, "share_of_its_oxygens_on_Hf": 0.12}, "Nd": {"effective_coordination_number": 5.04, "oxygen_bond_angstrom": 2.375, "share_of_its_oxygens_on_Si": 0.37, "share_of_its_oxygens_on_Hf": 0.56}}, "Si_O_Si_bridges": 42, "oxygens_on_one_Si": 12, "O_O_bonds": 0}, "structure_from_the_learned_potentials": {"cell_angstrom": [10.5, 10.5, 29.0], "elements": "O O O Si O Si O Si O O O Si Si O Si O Si O O Si O O O Si Si O O O Si Si O Si O Si O Si O Si O Si O O Si O Si O O O O Si O O O O O O O O O O Si O Si O Si O O O O O Si O O O O O Hf O Hf Hf Hf Hf O O O O Hf O O Hf O O Hf O O Hf O O Hf O O O Hf O O O O Hf O Hf Hf O O O Hf O Hf O Hf O Hf O O Hf O O O O O O O O O O Hf Hf O Hf O Hf O O Hf O In O O O Nd O O Nd Nd O Nd In O Nd O O O O Nd O", "tags": "00010110010111000001011011011100011010101001101101001010110000110101000111112111221121212222221222112111212122122211121211122221211211212212211211111111111111111111", "positions_angstrom": [[5.747, 2.725, 7.471], [1.735, 3.892, 5.502], [0.318, 4.396, 7.649], [6.48, 2.834, 8.909], [6.294, 5.914, 7.331], [8.856, 2.274, 14.347], [2.013, 4.059, 9.718], [0.259, 4.372, 6.022], [9.318, 0.576, 5.241], [9.806, 1.476, 15.435], [5.131, 6.697, 5.235], [9.725, 9.786, 10.686], [0.721, 4.913, 9.133], [2.938, 1.93, 14.172], [8.843, 1.992, 5.901], [10.344, 5.91, 5.618], [7.461, 5.685, 8.433], [9.013, 8.357, 5.881], [1.593, 8.544, 7.605], [6.736, 10.378, 10.172], [6.5, 4.325, 5.28], [5.716, 9.266, 9.509], [9.937, 9.611, 12.248], [5.953, 2.95, 5.882], [1.488, 8.046, 9.125], [4.075, 5.46, 10.854], [3.918, 0.04, 8.468], [9.966, 4.752, 10.114], [5.619, 8.614, 14.727], [4.273, 8.985, 8.811], [9.634, 3.344, 5.411], [9.035, 6.769, 6.083], [1.346, 0.962, 8.273], [2.765, 4.417, 11.109], [5.677, 10.091, 14.033], [6.416, 5.857, 5.702], [0.316, 8.747, 9.974], [2.049, 9.017, 6.122], [6.901, 1.303, 9.333], [10.226, 0.905, 8.304], [6.671, 6.136, 9.844], [4.352, 7.884, 7.574], [3.193, 3.701, 6.231], [1.281, 6.458, 9.108], [5.674, 5.024, 10.712], [0.735, 9.336, 5.265], [3.011, 8.413, 9.782], [9.682, 3.143, 13.244], [9.304, 1.963, 7.47], [6.306, 0.828, 13.183], [8.743, 6.346, 7.655], [9.842, 10.011, 7.577], [1.75, 5.299, 12.035], [4.4, 3.028, 5.318], [8.108, 9.462, 10.334], [3.531, 5.275, 6.712], [7.823, 1.179, 13.646], [5.551, 3.532, 10.065], [7.236, 1.981, 5.566], [2.794, 10.474, 6.23], [9.833, 9.723, 5.977], [7.792, 6.409, 5.127], [3.927, 2.919, 13.416], [4.191, 4.335, 14.171], [3.943, 6.858, 6.338], [9.888, 0.732, 9.892], [7.516, 4.09, 8.75], [8.978, 8.936, 16.162], [2.828, 7.73, 5.524], [3.059, 2.506, 7.353], [2.815, 0.906, 7.582], [6.259, 0.344, 11.635], [2.185, 8.198, 20.204], [0.725, 2.457, 18.052], [9.05, 6.546, 12.527], [4.227, 7.808, 14.574], [0.452, 5.668, 23.442], [5.743, 5.77, 19.682], [7.409, 7.125, 19.738], [0.523, 1.487, 19.786], [2.202, 8.332, 22.338], [7.45, 5.668, 23.442], [3.789, 0.23, 17.867], [3.809, 8.169, 18.142], [7.452, 6.921, 21.859], [5.555, 8.256, 20.151], [9.201, 8.332, 22.34], [5.586, 2.975, 20.14], [7.449, 4.197, 22.054], [5.698, 3.081, 22.344], [0.45, 9.447, 22.055], [9.199, 4.52, 23.87], [7.452, 0.416, 23.448], [7.449, 1.67, 21.867], [5.796, 0.516, 19.47], [0.451, 0.415, 23.449], [5.705, 9.769, 23.87], [2.201, 4.518, 23.872], [2.015, 4.243, 18.63], [2.314, 0.387, 19.887], [7.453, 9.449, 22.051], [3.669, 5.504, 18.108], [7.64, 7.356, 16.585], [9.233, 2.536, 20.211], [5.696, 1.713, 23.821], [1.54, 7.33, 14.174], [2.199, 6.961, 23.81], [0.541, 6.876, 19.687], [5.7, 6.963, 23.812], [3.949, 5.668, 23.44], [5.5, 4.408, 18.266], [3.947, 4.195, 22.052], [9.199, 9.767, 23.873], [9.202, 1.711, 23.821], [2.068, 9.474, 18.39], [8.26, 0.89, 18.064], [5.433, 9.399, 18.291], [2.198, 1.708, 23.823], [9.708, 0.078, 16.99], [5.698, 4.522, 23.866], [3.987, 1.572, 19.619], [3.86, 2.965, 18.089], [8.894, 6.15, 15.603], [2.198, 3.078, 22.347], [0.45, 6.92, 21.857], [3.951, 6.921, 21.857], [2.203, 9.766, 23.868], [5.915, 8.841, 16.323], [9.203, 6.961, 23.814], [0.083, 10.239, 18.87], [1.163, 7.617, 17.887], [0.45, 1.668, 21.865], [2.237, 5.668, 20.116], [6.086, 5.633, 16.666], [9.199, 3.08, 22.346], [3.867, 6.825, 19.73], [3.948, 1.669, 21.865], [5.703, 8.332, 22.338], [8.208, 6.166, 18.199], [3.953, 0.415, 23.448], [3.955, 9.448, 22.054], [7.284, 8.524, 18.326], [7.406, 1.925, 19.531], [0.451, 4.195, 22.055], [7.2, 7.212, 12.013], [9.265, 7.802, 20.241], [1.289, 10.271, 16.634], [7.958, 3.317, 15.217], [2.308, 1.868, 16.254], [0.144, 5.08, 18.905], [6.912, 7.616, 14.37], [9.965, 8.109, 14.094], [6.456, 4.875, 14.501], [6.426, 5.117, 12.125], [2.618, 6.568, 16.107], [10.13, 4.79, 12.142], [1.65, 4.48, 16.608], [3.25, 7.415, 12.443], [5.327, 7.844, 11.987], [3.364, 3.142, 11.883], [2.198, 2.868, 20.205], [7.251, 3.416, 18.176], [9.325, 4.307, 17.119], [5.433, 2.198, 13.345]]}, "structure_after_r2SCAN": {"cell_angstrom": [10.5, 10.5, 29.0], "elements": "O O O Si O Si O Si O O O Si Si O Si O Si O O Si O O O Si Si O O O Si Si O Si O Si O Si O Si O Si O O Si O Si O O O O Si O O O O O O O O O O Si O Si O Si O O O O O Si O O O O O Hf O Hf Hf Hf Hf O O O O Hf O O Hf O O Hf O O Hf O O Hf O O O Hf O O O O Hf O Hf Hf O O O Hf O Hf O Hf O Hf O O Hf O O O O O O O O O O Hf Hf O Hf O Hf O O Hf O In O O O Nd O O Nd Nd O Nd In O Nd O O O O Nd O", "tags": "00010110010111000001011011011100011010101001101101001010110000110101000111112111221121212222221222112111212122122211121211122221211211212212211211111111111111111111", "positions_angstrom": [[5.747, 2.725, 7.471], [1.735, 3.892, 5.502], [0.318, 4.396, 7.649], [6.477, 2.848, 8.912], [6.294, 5.914, 7.331], [8.866, 2.556, 14.234], [2.007, 4.111, 9.682], [0.259, 4.372, 6.022], [9.318, 0.576, 5.241], [9.814, 1.811, 15.342], [5.131, 6.697, 5.235], [9.718, 9.821, 10.672], [0.711, 4.958, 9.116], [3.068, 2.151, 14.175], [8.843, 1.992, 5.901], [10.344, 5.91, 5.618], [7.461, 5.685, 8.433], [9.013, 8.357, 5.881], [1.593, 8.544, 7.605], [6.767, 10.408, 10.112], [6.5, 4.325, 5.28], [5.743, 9.295, 9.46], [9.865, 9.718, 12.235], [5.953, 2.95, 5.882], [1.491, 8.073, 9.13], [4.1, 5.537, 10.779], [3.918, 0.04, 8.468], [9.945, 4.861, 10.079], [5.569, 8.848, 14.56], [4.286, 8.988, 8.813], [9.634, 3.344, 5.411], [9.035, 6.769, 6.083], [1.346, 0.962, 8.273], [2.777, 4.518, 11.047], [5.695, 10.328, 13.908], [6.416, 5.857, 5.702], [0.331, 8.785, 9.986], [2.049, 9.017, 6.122], [6.928, 1.314, 9.252], [10.226, 0.905, 8.304], [6.675, 6.183, 9.803], [4.352, 7.884, 7.574], [3.193, 3.701, 6.231], [1.284, 6.492, 9.066], [5.695, 5.079, 10.693], [0.735, 9.336, 5.265], [3.016, 8.421, 9.784], [9.745, 3.342, 13.12], [9.304, 1.963, 7.47], [6.365, 1.041, 13.07], [8.743, 6.346, 7.655], [9.842, 10.011, 7.577], [1.783, 5.459, 11.935], [4.4, 3.028, 5.318], [8.119, 9.457, 10.268], [3.531, 5.275, 6.712], [7.861, 1.423, 13.561], [5.572, 3.564, 10.075], [7.236, 1.981, 5.566], [2.794, 10.474, 6.23], [9.833, 9.723, 5.977], [7.792, 6.409, 5.127], [4.006, 3.109, 13.337], [4.282, 4.575, 13.984], [3.943, 6.858, 6.338], [9.878, 0.76, 9.881], [7.516, 4.09, 8.75], [8.961, 9.25, 15.959], [2.828, 7.73, 5.524], [3.059, 2.506, 7.353], [2.815, 0.906, 7.582], [6.363, 0.456, 11.557], [2.122, 8.696, 19.99], [0.632, 2.98, 17.872], [9.043, 6.765, 12.406], [4.158, 8.072, 14.435], [0.388, 6.18, 23.229], [5.677, 6.249, 19.496], [7.351, 7.593, 19.544], [0.459, 1.974, 19.586], [2.139, 8.845, 22.124], [7.387, 6.181, 23.229], [3.74, 0.697, 17.671], [3.761, 8.631, 17.93], [7.389, 7.433, 21.645], [5.492, 8.75, 19.928], [9.137, 8.844, 22.127], [5.528, 3.462, 19.917], [7.386, 4.709, 21.841], [5.635, 3.593, 22.131], [0.387, 9.96, 21.841], [9.136, 5.033, 23.656], [7.389, 0.929, 23.235], [7.385, 2.182, 21.653], [5.743, 0.986, 19.254], [0.388, 0.928, 23.235], [5.642, 10.282, 23.656], [2.138, 5.031, 23.658], [1.932, 4.736, 18.44], [2.263, 0.892, 19.685], [7.39, 9.962, 21.838], [3.621, 5.957, 17.953], [7.578, 7.708, 16.426], [9.17, 3.022, 19.982], [5.632, 2.225, 23.607], [1.503, 7.519, 14.029], [2.136, 7.473, 23.596], [0.476, 7.375, 19.482], [5.637, 7.476, 23.599], [3.886, 6.181, 23.227], [5.436, 4.857, 18.105], [3.884, 4.708, 21.839], [9.135, 10.28, 23.659], [9.139, 2.223, 23.607], [2.046, 9.963, 18.211], [8.201, 1.288, 17.868], [5.401, 9.851, 18.084], [2.135, 2.221, 23.61], [9.649, 0.405, 16.827], [5.635, 5.035, 23.653], [3.942, 2.05, 19.419], [3.795, 3.408, 17.869], [8.85, 6.462, 15.465], [2.135, 3.59, 22.134], [0.387, 7.432, 21.644], [3.888, 7.433, 21.644], [2.14, 10.279, 23.654], [5.855, 9.117, 16.15], [9.14, 7.474, 23.601], [0.038, 10.698, 18.708], [1.124, 8.087, 17.663], [0.387, 2.181, 21.652], [2.157, 6.172, 19.92], [6.024, 6.029, 16.489], [9.135, 3.593, 22.133], [3.81, 7.304, 19.538], [3.884, 2.182, 21.652], [5.64, 8.845, 22.125], [8.124, 6.55, 18.052], [3.89, 0.928, 23.234], [3.892, 9.961, 21.84], [7.252, 8.963, 18.117], [7.358, 2.373, 19.304], [0.387, 4.708, 21.842], [7.185, 7.389, 11.879], [9.201, 8.292, 20.025], [1.245, 10.733, 16.489], [7.986, 3.644, 15.065], [2.258, 2.308, 16.174], [0.082, 5.595, 18.683], [6.849, 7.819, 14.246], [9.916, 8.243, 14.017], [6.468, 5.164, 14.416], [6.465, 5.251, 12.081], [2.569, 7.05, 16.037], [10.147, 5.023, 12.094], [1.633, 4.938, 16.411], [3.236, 7.444, 12.383], [5.317, 7.994, 11.894], [3.35, 3.248, 11.829], [2.136, 3.361, 19.997], [7.196, 3.845, 17.95], [9.247, 4.698, 17.005], [5.498, 2.406, 13.166]]}, "notes_on_the_results": {"known_limit": "Where our DFT code holds a lanthanide's 4f shell in the core, it uses pslibrary's PAW files with an added f projector. That projector was set by agreement with VASP, so a repeat in VASP isn't wholly independent. "}, "run_times": ["melt and quench of 2 cells with the learned potential PET-MAD, 64 runs (164 atoms): 2,383 to 6,488 s each on 4 vCPUs (AMD EPYC, Intel Xeon).", "r²SCAN relaxation in our DFT code, 128 runs (164 atoms): 178 to 1,226 s each on 16 vCPUs (AMD EPYC, Intel Xeon).", "HSE06 single point in our DFT code, 4 runs (164 atoms): 500 to 1,017 s each on 16 vCPUs (AMD EPYC, Intel Xeon)."]}